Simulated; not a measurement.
{"film": "amorphous In–Ga–Zn oxide (In:Ga:Zn = 5:1:3)", "defect": "one added H", "method": "Plane-wave PAW DFT in VASP 6.6.1, with the potentials In_d, Ga_d_GW, Zn, O and H, at 450 eV, in a periodic amorphous cell of about 72 metal atoms, made self-consistent at the one k-point (¼, ¼, ¼). Each run begins with a rough one in PBEsol, which in a charged cell gives a BRMIX warning, as it starts from neutral atoms. Every run is a single point at a structure that r²SCAN relaxed in our DFT code, in a cell that a learned potential had quenched. A defect's structure is a minimum from a search about one site. It needn't be the lowest there, nor its charge the stable one. The cell has one defect for about 100 O, and a uniform background cancels any charge. Its O are matched to the perfect film's by the least movement, which also names any vacant site, and a distance from the defect is from the nearest of that site and its H. The O K edge is the absorption of X-rays by one O's 1s electron, in the dipole approximation, as the mean of three polarisations. The cell is made self-consistent, without spin, with a whole 1s electron or half of one taken from that O and from the cell, in the meta-GGA r²SCAN or LAK. With that density held, the empty levels are found at four special k-points. A line's energy is its level, plus the cost in total energy of the whole hole in the same functional, plus one constant for each method, which puts crystalline ZnO's highest peak at 537.6 eV, the median of seven published spectra, which span 1.1 eV. Lines are Gaussians, 1 eV wide at half height, and there are no vibrations or excitations of a second electron. Everything is for 528 to 548 eV. The edge is where the cross-section first reaches 0.25 Mb, the mean energy is weighted by it, and a peak is a maximum that stands out by 3% of the highest. An initial-state shift is the depth of r²SCAN's 1s level with no hole, less the mean in the perfect cell. For that, the levels of the half of the atoms that lie furthest from the defect are aligned with the perfect cell's. The O is the hydroxyl's, or at a vacancy the one within 4 Å whose level the vacancy changes most, up or down. It's compared with the O at the same site of the perfect film. A film's spectrum would be the mean over all its O. The initial-state shifts aren't corrected for the charged defect's periodic images or background. In, Ga and Zn count as bonded to O within 2.65, 2.35 and 2.5 Å, and to H within 2.45, 2.2 and 2.25, and H to O within 1.3.", "film's_making": "The film is modelled by 6 cubic, periodic and stoichiometric cells of 168 atoms, with no surface and no hydrogen of their own. A learned potential cooled each from a melt, at 10 K/ps from 1,900 to 700 K, at no pressure. 2 more of this film's cells were dropped for beginning to crystallise. r²SCAN relaxed the cells to zero pressure, though a cube keeps a shear stress of about 1 GPa, and aged them: it put a vacancy (neutral, and +2) or a proton at each O, or a hydride beside each metal atom, relaxed, undid that and relaxed again, and kept any form that was over 0.04 eV lower with no O–O or metal–metal bond. A wider search can still find lower ones. A sputtered or ALD film isn't made so, and its structure may differ.", "known_errors": "At three sites in r²SCAN with a whole hole, a 3×3×3 mesh in place of the four k-points changed the cross-section by 1% on average, and moved the edge and peaks by at most 0.1 eV, though a faint peak can come or go. No larger cell was tried, and no second code has repeated a spectrum.", "lab_check": "Six measured peaks of crystalline β-Ga₂O₃, In₂O₃ and Mg(OH)₂ were compared with our nearest ones. On the scale that we had fixed beforehand, from the highest peaks of ZnO and MgO, r²SCAN's with a whole hole were 1.0 eV off on average, or 30% of the peaks' spacing, which misses our bar of 15%. That matched different peaks of MgO, so after seeing the spectra we set the scale here on ZnO alone. On it the miss is 0.5 eV (15%) with a whole hole in either functional, which is no fresh test. Half a hole does as well on the oxides, but gives no separate first peak in the hydroxide. The heights weren't checked, and we found no measured spectrum of a film like these or of a defect.", "series": "O K edges: added H atoms in amorphous In–Ga–Zn oxide (In:Ga:Zn = 5:1:3)", "cell": {"name": "cell 5, site 89", "atoms_with_no_defect": "In40 Ga8 Zn24 O96", "side_Å": 12.97, "film's_density_g/cm³": 6.31}, "charge": "+1", "hydrogen_is": "a hydroxyl", "atoms_within_4_Å_of_the_defect_or_described_below,_by_their_numbers_in_this_cell,_xyz_in_Å": "H 168: 0.00 0.00 0.00; O 93: -0.24 0.49 0.81; O 161: 0.47 -1.48 -1.30; O 80: -1.18 1.21 -1.81; O 151: 1.86 1.31 -1.01; Zn 58: -1.73 1.89 0.02; In 29: 0.92 -0.90 2.27; O 116: -0.64 -2.08 1.54; In 23: 1.33 2.09 1.01; In 17: 0.71 0.32 -2.59; In 39: -1.27 -2.41 -0.60; O 162: -2.76 -1.10 0.11; O 100: 2.51 0.38 1.60; In 16: -2.16 -0.41 2.06; Zn 48: 3.24 0.12 -0.24; O 89: -0.52 3.26 0.79; Ga 47: 1.96 -2.58 -1.40; In 34: -3.09 0.05 -1.85; O 86: -0.55 -0.09 3.57; O 155: -2.52 1.69 2.05; O 83: 3.39 -1.60 -0.98; O 104: -3.62 1.55 -0.47", "O": "atom 93", "is": "a hydroxyl's O", "neighbours_(and_how_many_O_each_metal_has)": "Zn at 2.20 Å (5 O), In at 2.25 Å (6 O), In at 2.32 Å (5 O), In at 2.46 Å (6 O); H at 0.975 Å", "from_the_defect_Å": 0.98, "in_the_perfect_film": "Zn at 2.00 Å (4 O), In at 2.18 Å (6 O), In at 2.22 Å (6 O), In at 2.25 Å (5 O)", "moved_from_there_Å": 0.3, "initial-state_shift_in_r²SCAN_eV": 0.92, "of_which_the_change_from_the_perfect_film_eV": 1.39, "absorption_in_the_perfect_film": {"cross-section_in_Mb_at_every_0.5_eV_from_528_eV": {"r²SCAN, whole hole": "0.00 0.00 0.00 0.00 0.02 0.06 0.16 0.34 0.58 0.79 0.78 0.64 0.59 0.58 0.55 0.54 0.57 0.67 0.78 0.91 0.98 0.96 0.90 0.78 0.67 0.60 0.53 0.45 0.40 0.38 0.36 0.32 0.29 0.28 0.27 0.26 0.27 0.26 0.28 0.32 0.32", "r²SCAN, half a hole": "0.00 0.00 0.01 0.02 0.06 0.13 0.23 0.38 0.60 0.80 0.80 0.69 0.62 0.59 0.57 0.57 0.63 0.73 0.87 0.99 1.10 1.17 1.12 1.00 0.89 0.82 0.70 0.59 0.54 0.51 0.46 0.40 0.36 0.33 0.31 0.32 0.31 0.31 0.35 0.37 0.35", "LAK, whole hole": "0.00 0.00 0.00 0.00 0.02 0.07 0.17 0.34 0.57 0.76 0.74 0.61 0.57 0.56 0.55 0.54 0.57 0.65 0.75 0.89 0.96 0.94 0.86 0.75 0.64 0.58 0.52 0.44 0.39 0.37 0.35 0.31 0.28 0.27 0.26 0.26 0.27 0.26 0.28 0.32 0.31"}, "peaks_in_eV_(and_Mb)": {"r²SCAN, whole hole": "532.7 (0.82), 538.1 (0.98)", "r²SCAN, half a hole": "532.7 (0.83), 538.5 (1.17)", "LAK, whole hole": "532.7 (0.78), 538.0 (0.96)"}, "edge_eV": {"r²SCAN, whole hole": 531.28, "r²SCAN, half a hole": 531.08, "LAK, whole hole": 531.26}, "mean_energy_eV": {"r²SCAN, whole hole": 538.28, "r²SCAN, half a hole": 538.49, "LAK, whole hole": 538.29}}, "absorption_with_the_defect": {"cross-section_in_Mb_at_every_0.5_eV_from_528_eV": {"r²SCAN, whole hole": "0.00 0.00 0.00 0.00 0.00 0.00 0.00 0.00 0.01 0.05 0.13 0.28 0.45 0.67 0.84 0.89 0.96 1.05 1.07 1.04 1.03 1.06 1.17 1.13 0.91 0.78 0.72 0.58 0.51 0.50 0.47 0.41 0.37 0.37 0.38 0.35 0.30 0.28 0.26 0.24 0.24", "r²SCAN, half a hole": "0.00 0.00 0.00 0.00 0.00 0.00 0.00 0.01 0.04 0.09 0.17 0.28 0.43 0.58 0.62 0.56 0.52 0.62 0.77 0.89 1.02 1.20 1.49 1.53 1.37 1.24 1.00 0.83 0.78 0.72 0.63 0.55 0.52 0.53 0.51 0.43 0.39 0.35 0.30 0.29 0.30", "LAK, whole hole": "0.00 0.00 0.00 0.00 0.00 0.00 0.00 0.00 0.01 0.04 0.11 0.25 0.40 0.61 0.86 0.98 1.03 1.04 1.03 1.02 0.99 0.97 1.06 1.09 0.93 0.78 0.72 0.60 0.51 0.49 0.47 0.42 0.38 0.36 0.37 0.35 0.30 0.28 0.27 0.24 0.24"}, "peaks_in_eV_(and_Mb)": {"r²SCAN, whole hole": "536.8 (1.08), 539.2 (1.18)", "r²SCAN, half a hole": "534.9 (0.63), 539.3 (1.56)", "LAK, whole hole": "536.3 (1.04), 539.3 (1.10)"}, "edge_eV": {"r²SCAN, whole hole": 533.41, "r²SCAN, half a hole": 533.38, "LAK, whole hole": 533.5}, "mean_energy_eV": {"r²SCAN, whole hole": 539.27, "r²SCAN, half a hole": 539.96, "LAK, whole hole": 539.3}}, "change_from_the_perfect_film_eV": {"edge": {"r²SCAN, whole hole": 2.13, "r²SCAN, half a hole": 2.3, "LAK, whole hole": 2.24}, "mean energy": {"r²SCAN, whole hole": 0.99, "r²SCAN, half a hole": 1.47, "LAK, whole hole": 1.01}}, "run_times": ["r²SCAN ground state, with core levels and field gradients, in VASP, 2 runs (168 to 169 atoms): 788 to 848 s each on 16 vCPUs (AMD EPYC, Intel Xeon).", "r²SCAN single point with a core hole, and its absorption at that density, in VASP, 2 runs (168 to 169 atoms): 1,365 to 1,434 s each on 16 vCPUs (AMD EPYC).", "r²SCAN single point with half a core hole, and its absorption at that density, in VASP, 2 runs (168 to 169 atoms): 1,352 to 2,952 s each on 16 vCPUs (AMD EPYC).", "LAK single point with a core hole, and its absorption at that density, in VASP, 2 runs (168 to 169 atoms): 1,893 to 2,524 s each on 16 vCPUs (AMD EPYC).", "LAK ground state, with core levels and field gradients, in VASP, 2 runs (168 to 169 atoms): 760 to 1,175 s each on 16 vCPUs (AMD EPYC)."]}